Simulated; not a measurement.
{"formula": "Mn2Fe5Al", "space_group": "I4/mmm", "property": "magnetic moments under pressure", "method": {"name": "r²SCAN, from cells of slightly less and more volume with the shape and atoms relaxed, at 0 K", "program": "dft", "known_error": "In our tests of r²SCAN on three strongly magnetic metals, the net moment's fall with pressure was within 12% of the measured one in two of them, but three times too small in YFe₂, and in 29 crystals whose d ln m/d ln V was 1 or more, another meta-GGA found no magnetic order in half, and typically differed by a factor of two in the rest."}, "notes": ["The remaining notes are on the crystal's structure and ground state.", "r²SCAN puts the magnetic metals Cr, Fe and Co too low in energy beside many of their compounds, so one that has been made can seem unstable, most of all where that element is among its competing phases.", "A non-collinear magnetic order, of which none was calculated, may be lower.", "r²SCAN can give a metal moments that are too large, or that the real one lacks, and can choose the wrong order."], "caution": "The crystal's structure or ground state is in some doubt; see the notes after the results.", "values": {"log_moment_slope_with_log_volume": 0.65, "hydrostatic_bulk_modulus_GPa": 143}, "structure": {"cell": {"a": 3.556, "c": 15.736}, "sites": [["Mn", "4e", 0, 0, 0.2473], ["Fe", "2a", 0, 0, 0], ["Fe", "8g", 0, 0.5, 0.1225], ["Al", "2b", 0, 0, 0.5]], "relaxed_in": "r²SCAN", "starting_structure": "a calculated one from the Alexandria database"}, "ground_state": {"method": "r²SCAN", "program": "dft", "energy_above_hull_meV_per_atom": 59, "magnetic_order": "ferrimagnetic"}, "notes_on_the_results": {"notes": ["With 2% less and more volume (steps of 0.02 in ln V), and the shape and atoms relaxed, in the same magnetic order, the pressure changes by +2.98 and −2.73 GPa, which is a bulk modulus of 143 GPa. Each 1% of volume changes a by 0.34% and c by 0.32%.", "The integral of the spin density's size, which is 2.67 μB per atom, changes by −1.31% when squeezed and by +1.27% when stretched, so d ln m/d ln V is 0.65. The net moment changes by −0.055 and +0.052 μB per formula unit.", "The remaining notes are on the crystal's structure and ground state.", "The crystal's relaxation moved far from the starting structure.", "In its magnetic order, a distortion shifts atoms by up to 0.05 Å, which is averaged out in the structure that is given."]}, "run_times": {"this_property": ["r²SCAN relaxation in a fixed cell, 7 runs (8 atoms, 1,125 k-points, spin-polarised): from 19 s (2 steps) to 42 s (4 steps) on 16 vCPUs (AMD EPYC), summing to 2.8 min."]}}